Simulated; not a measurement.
{"formula": "Sb2O3", "space_group": "Pccn", "property": "point defect", "of": {"defect": "Eu on Sb's site"}, "method": {"name": "r²SCAN supercell at one k-point, searched from several starting structures in PBEsol, corrected for its size, and set against HSE06's band edges", "program": "VASP 6.6.1, with our DFT code for the band edges and the permittivity, and pydefect 0.10.1 for the correction", "known_error": "Levels of a 4f shell weren't checked against measurement, but in r²SCAN Eu's lay 1.1 and 2.9 eV nearer the valence band, in two crystals, than an empirical model of spectra puts them; formation energies were 0.5 eV off for Schottky and Frenkel pairs, nearly all in halides, and a like calculation of neutral oxygen vacancies was 0.8 eV off."}, "notes": ["Charges from +2 to −2 were calculated, in a supercell of 80 atoms whose images lie 10.9 Å apart. There, at one mean-value k-point, away from Γ, VASP relaxed 16 defect structures with PBEsol, and then, with r²SCAN, the best at each charge that the defect held. A relaxation stops, often at its first step in the second functional, once it is predicted to gain under 4 meV more in the first or 8 meV in the second, and that gain is counted. One that runs out of steps may have up to 50 meV left. The size correction (after Kumagai and Oba) uses a static permittivity taken as 13 to over 200 by axis. In our DFT code's perturbation theory with r²SCAN a polar vibration is too near zero in frequency to fix the permittivity, and that vibration is taken as real and very soft.", "The remaining notes are on the crystal's structure and ground state.", "The gap in r²SCAN is typically 20 to 30% too narrow, by our tests."], "caution": "Some of these results are doubtful; see the notes after them.", "structure": {"cell": {"a": 5.029, "b": 12.519, "c": 5.438}, "sites": [["Sb", "8e", 0.0465, 0.1274, 0.1786], ["O", "4c", 0.25, 0.25, 0.5247], ["O", "8e", 0.152, 0.0592, 0.8567]], "relaxed_in": "r²SCAN", "starting_structure": "a measured one from the Crystallography Open Database"}, "values": {"host_band_gap_eV": 3.19, "stable_charges": [0, -1], "further_charges_may_be_stable": true, "transition_levels": [{"charges": "0/-1", "above_valence_band_eV": 1.52, "below_conduction_band_eV": 1.68}], "formation_energy_with_fermi_level_at_valence_band_top_eV": {"0": 1.33, "-1": 2.85}, "formation_energy_with_fermi_level_in_mid_gap_eV": 1.25, "growth_for_these_energies": {"favours_the_defect": "most", "chemical_potentials_from_elements_at_0_K_eV": {"Eu": -5.01, "Sb": 0.0}, "in_equilibrium_with": ["elemental Sb", "solid Eu₅Sb₃O₁₄ (structure by analogy)"]}, "unpaired_electrons": {"0": 6, "-1": 7}, "capture_of_a_carrier": {"charge_before": 0, "captures": "electron", "zero_phonon_line_eV": 1.68, "relaxation_energy_eV": 0.57, "mean_phonon_energy_meV": 49, "huang_rhys_factor": 11.7, "classical_barrier_to_nonradiative_capture_eV": 0.53, "emission_peak_if_radiative_eV": 1.1, "emission_width_at_300_K_eV": 0.46}}, "ground_state": {"method": "r²SCAN", "program": "our DFT code", "energy_above_hull_meV_per_atom": 0, "magnetic_order": "none"}, "notes_on_the_results": {"notes": ["Aligned by the mean electrostatic potential, HSE06's valence-band top lies 0.38 eV below r²SCAN's, and its conduction-band bottom 0.20 eV above r²SCAN's, whose gap is 2.61 eV with the supercell's settings. These values leave out spin–orbit coupling, which hardly changes the ground state's gap. Unless it is said below, a deep level stays put while those edges move, so its depth changes by that edge's shift.", "No positive state was found to be stable in the gap (though the crossing (+2/0) lies only 0.12 eV inside the valence band).", "At a charge of 0, with six unpaired electrons and 95% of the atoms' spin on one Eu, it has 5 O at 2.26 to 2.49 Å, where Sb had 5 O at 1.99 to 2.64 Å, and lies 0.3 Å off the site. At a charge of −1, with seven unpaired electrons and 98% of the atoms' spin on one Eu, it has 5 O at 2.39 to 2.58 Å, where Sb had 5 O at 1.99 to 2.64 Å, and lies 0.5 Å off the site.", "At a charge of 0 the defect can capture an electron from the conduction-band bottom, which frees 1.68 eV. The atoms then move, by 2.7 amu^½ Å in mass-weighted distance, and give 0.57 eV to phonons, so the emission peaks at 1.10 eV. Of that relaxation, 0.32 eV is the correction for the cell's size, mostly for the ions' polarisation beyond it. The motion and its forces are only those within the cell. By the forces that set off that motion, the phonons' mean energy is 49 meV, and so the Huang–Rhys factor is 12. That makes the band 0.40 eV wide at half its height in the cold, and 0.46 eV at 300 K. The two states' parabolas cross 0.53 eV up, which is the classical barrier to capture without light. Any error in HSE06's gap passes into these energies. Stiff modes rule the phonons' mean energy, so the Huang–Rhys factor is a lower bound. This isn't the light of a transition within Eu's own d or f shells, which wasn't calculated. The electron is taken from its band's edge, though by this method it first traps itself in this crystal, by 0.21 eV, which would lower the zero-phonon line by as much. In our tests in GaN, this method's emission peaks were 0.15 to 0.9 eV too low.", "Where Eu has a partly filled d or f shell, its levels are less sure, since r²SCAN misplaces such a shell. At a charge of +2 a state with six unpaired electrons lay lowest in PBEsol, but had some of its charge in a band. So the one that was kept, with four unpaired electrons, may be an excited state, and that charge more stable than it seems. Spin–orbit coupling is left out, though it is strong in the f shell of Eu.", "These numbers aren't settled, and are only for information. With the Fermi level at the valence-band top, the formation energy came out at 1.57 eV at a charge of +2.", "O₂ is taken as no richer than at 1000 K and 1 bar, and all else is at 0 K. With the Fermi level less than 0.35 eV below the conduction-band bottom its energy is below zero, so it would form until it had pushed the Fermi level back.", "Each charge's spin was set by Hund's rule. An electron that might trap itself beside it wasn't sought. Only the nearest neighbours are listed, so longer bonds may be left out. HSE06 often makes so wide a gap too narrow, by a few tenths of an eV or, in the widest, by over 2 eV, so levels may lie further from one edge or both than is given, and one just inside the true gap may be missed. The edges' error also passes into the formation energies of charged states, and of those with a shallow or localised carrier.", "Another form of this crystal is 2 meV per atom lower, so this one may be unstable to a distortion that this supercell can't hold.", "The remaining notes are on the crystal's structure and ground state.", "The crystal's relaxation moved far from the starting structure."]}, "run_times": {"this_property": ["Our DFT code, r²SCAN single point, 2 runs (20 atoms): 8 s (36 k-points) and 15 s (120 k-points) on 4 vCPUs (AMD EPYC).", "Our DFT code, HSE06 single point (20 atoms, 36 k-points): 53 s on 16 vCPUs (AMD EPYC).", "Our DFT code, r²SCAN single point with band energies (20 atoms, 64 k-points, bands at 4 k-points): 12 s on 4 vCPUs (AMD EPYC).", "Our DFT code, r²SCAN DFPT Γ-point phonons, permittivity and Born charges with their ground state (20 atoms, 48 k-points, further k-points of its own for the field's response): 69 s on 16 vCPUs (AMD EPYC).", "Our DFT code, r²SCAN DFPT Γ-point phonons with their ground state (20 atoms, 160 k-points): 1.7 min on 16 vCPUs (AMD EPYC).", "pydefect, finite-size charge corrections, 21 runs: 2 to 5 s each on 4 vCPUs, summing to 79 s.", "Its runs, timed or not, include those on the perfect crystal, and any on an element, but not those behind its hull of competing phases."]}}